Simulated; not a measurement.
{"formula": "LaSe2F", "space_group": "Imma", "property": "electric field gradients and quadrupole couplings", "method": {"name": "r²SCAN", "program": "dft", "known_error": "In our tests on 74 crystals, none a known magnet or with a U, 83 quadrupole couplings lay typically 10% from the measured ones, but small ones can be far off, and in four salts with nearly degenerate d orbitals Fe's Mössbauer splittings were mostly 1.6 to 3 times too large."}, "notes": ["The gradients are for atoms at rest. Vzz is the tensor's principal value of largest size. A coupling is the size of eQVzz/h, for the isotope's tabulated quadrupole moment Q (Stone, IAEA, INDC(NDS)-0833, 2021). A site's number counts its element's sites in the structure's order."], "caution": "Some of these results are doubtful; see the notes after them.", "values": {"sites": {"La": {"Vzz_1e21_V_per_m2": 9.97, "asymmetry": 0.99, "isotope": "139La", "quadrupole_coupling_size_MHz": 49.7, "highest_NQR_line_MHz": 9.51}, "Se1": {"Vzz_1e21_V_per_m2": 30.0, "asymmetry": 0.28}, "Se2": {"Vzz_1e21_V_per_m2": 51.4, "asymmetry": 0.6}, "F": {"Vzz_1e21_V_per_m2": -2.96, "asymmetry": 0.12}}}, "structure": {"cell": {"a": 4.295, "b": 5.94, "c": 14.414}, "sites": [["La", "4e", 0, 0.25, 0.3753], ["Se", "4a", 0, 0, 0], ["Se", "4e", 0, 0.25, 0.7088], ["F", "4e", 0, 0.25, 0.2025]], "relaxed_in": "r²SCAN", "starting_structure": "a calculated one from the Alexandria database"}, "ground_state": {"method": "r²SCAN", "program": "dft", "energy_above_hull_meV_per_atom": 91, "magnetic_order": "ferromagnetic", "kind_of_order_is_decided_in_this_method": false}, "notes_on_the_results": {"notes": ["The run for the nuclei lost most of the crystal's weak moments, so its values aren't those of the magnetic state.", "At Se1, Se2 and F, a coarser mesh of k-points may change the gradient by up to a quarter, or by 0.04 × 10²¹ V/m² where it is small.", "Where the asymmetry is near 1, Vzz's sign and axis say little.", "The remaining notes are on the crystal's structure and ground state.", "The magnetic order is undecided, since no order with opposed spins was tried. DFT often gives a metal weak moments that the real one lacks, so this one's may not be real."]}, "run_times": {"this_property": ["r²SCAN single point with electric field gradients, 2 runs (8 atoms, spin-polarised): 43 s (2,560 k-points) and 63 s (1,125 k-points) on 16 vCPUs."]}}